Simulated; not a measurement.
{"formula": "BN", "space_group": "P6_3mc", "property": "large polarons", "method": {"name": "r²SCAN, by Fröhlich's model and Feynman's solution of it, from the band masses, the Born charges and the vibrations at Γ", "program": "dft", "known_error": "In our tests on six simple semiconductors and halides, the electrons' coupling lay within 20% of the value that follows from measurements in five (listed by Devreese, arXiv:cond-mat/0004497) and was half of it in CuCl (whose measured phonon we took from memory), and holes, edges of d or f bands and compounds of Pb, Bi or Po weren't tested."}, "notes": ["Masses are in electron masses, at the polar phonons' energy from each band edge, and α is the Fröhlich coupling. The model leaves out short-range forces, which can trap a carrier whatever its α.", "The remaining notes are on the crystal's structure and ground state.", "The gap in r²SCAN is typically 20 to 30% too narrow, by our tests."], "values": {"electron_frohlich_coupling": 0.465, "electron_polaron_binding_meV": 75, "electron_polaron_mass_m_e": 0.45, "hole_frohlich_coupling": 0.662, "hole_polaron_binding_meV": 107, "hole_polaron_mass_m_e": 1.0, "mean_longitudinal_polar_phonon_meV": 161}, "structure": {"cell": {"a": 2.544, "c": 4.208}, "sites": [["B", "2b", "1/3", "2/3", 0], ["N", "2b", "1/3", "2/3", 0.3746]], "relaxed_in": "r²SCAN", "starting_structure": "a calculated one from the Materials Project"}, "ground_state": {"method": "r²SCAN", "program": "dft", "energy_above_hull_meV_per_atom": 78, "magnetic_order": "none"}, "notes_on_the_results": {"notes": ["ε∞ is 4.46 and ε₀ is 6.86, and 1/ε∞ − 1/ε₀, as a mean over directions, is 0.0783. The longitudinal polar modes that screen most lie at about 161 meV.", "Electrons, at K: the conductivity mass is 0.41, and α uses ⟨√m⟩² = 0.42. Summed over the polar modes, α is 0.47, and with a mean phonon of 161 meV the length √(ħ/2mω) is 7.5 Å. The polaron is bound by 75.2 meV, and its mass is 0.45.", "Holes, at Γ: the conductivity mass is 0.91, and α uses ⟨√m⟩² = 0.84, over 2 bands. Summed over the polar modes, α is 0.66, and with a mean phonon of 161 meV the length √(ħ/2mω) is 5.3 Å. That is only a few atomic spacings, so the model's values are rough. The polaron is bound by 107 meV, and its mass is 1.0. By direction and band, the masses run from about 0.35 to 1.3 or more, so one mass stands for them only roughly.", "The remaining notes are on the crystal's structure and ground state.", "The crystal lies 78 meV per atom above another structure of this formula, a measured one (COD 9008997) in space group P6_3/mmc, whose strongest bonds, judged by their lengths, form layers."]}, "run_times": {"this_property": ["r²SCAN DFPT Γ-point phonons, permittivity and Born charges with their ground state (4 atoms, 486 k-points, further k-points of its own for the field's response): 9 s on 4 vCPUs (AMD EPYC).", "r²SCAN single point with band energies, 2 runs (4 atoms, 486 k-points): 5 s (bands at 56 k-points) and 5 s (bands at 42 k-points) on 4 vCPUs (AMD EPYC).", "Together these used 76 vCPU-seconds."]}}